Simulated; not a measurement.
{"subject": "Segregation of Zr in place of Rh to the Σ3 (111)[1-10] symmetric tilt boundary of RhAl (CsCl type)", "series": ["Guests in place of Rh at the Σ3 (111)[1-10] symmetric tilt boundary of RhAl (CsCl type), in which the guest changes", "Zr in place of Rh at the grain boundaries of RhAl (CsCl type), in which the boundary changes"], "method": "Plane-wave PAW r²SCAN, at a cutoff of 450 eV, with no spin–orbit coupling, zero-point energy or entropy. The periodic cell has 112 sites and one guest for every 0.61 nm² of the boundary, 8.4 Å from its images. Its size is fixed, and its second boundary, whose atoms are held, is 12.4 Å away. The learned potential PET-MAD proposed forms at the boundary from 24 starts. r²SCAN relaxed 2 of those forms, mostly the likeliest to be lowest. The perfect crystal, in a cell of 128 sites, was searched likewise. Throughout, the perfect crystal included, the guest replaces one Rh atom. It may prefer another sort of site, which isn't compared here. A guest beside a vacancy wasn't tried, and a large one may lie lower there. Relaxations ran to 0.015 eV/Å, looser than the program's default, on 6 k-points with a Gaussian smearing of 0.25 eV. Each energy is a single point on 39 k-points, at a smearing of 0.15 eV, with a search for lower electronic states, extrapolated to no smearing. In those the program solves a few k-points and interpolates to the rest, which isn't its default, and the search's trials take a coarser mesh. The other cells' meshes are about as dense. The other methods are such single points on r²SCAN's lowest structures, scaled to their own volume of RhAl: PBEsol (360 eV, lengths × 0.9977) and RPBE (360 eV, lengths × 1.0142). Neighbours are an element's atoms up to 1.25 times as far as its nearest. A Bader charge is left out where the program warned that the basins are ill-defined. A segregation energy is a form's energy less that of the guest's lowest form in the perfect crystal, so a negative one means that the boundary binds it. Whether the guest would dissolve or precipitate isn't tested.", "known_errors": "In our tests on 6 cases in conducting compounds, twice the area moved the lowest segregation energy by 0.03 eV on average (3% of the mean size, and at most 0.05 eV), and the change in the work of separation by 0.02 eV on average (2% of the mean size, and at most 0.03 eV). Harder searches on other potentials found a form over 0.05 eV lower, in the bulk or at the boundary, in 1 of 20 random cases, and on the faces in 1 of 20. The wider cells were of NiAl, RuAl and TiN, the searches were in those, ZrN and TaN, and neither had a silicide or an antisite.", "lab_check": "Too few measurements could be compared to pass or fail our segregation energies in conducting compounds. Against the only one, a loosely measured free energy in NiAl, r²SCAN bound the guest too strongly, by 438% of the measured size.", "clean_boundary": {"method": "r²SCAN", "crystal": "CsCl type", "sigma": 3, "disorientation_deg": 60.0, "energy_J_m2": 1.667, "excess_volume_A": 0.4, "work_of_separation_J_m2": 3.26, "roomiest_hole_radius_A": 2.08, "roomiest_hole_radius_in_the_bulk_A": 1.67, "repeat_in_coincidence_cells": 1, "found_by": "A search of 989 trials on interatomic potentials, ranked by the learned PET-MAD, varied the grains' slide, the boundary's number of atoms and its repeat, at the crystal's composition. r²SCAN relaxed the lowest candidates, and this is the lowest of those that ended soundly, or the simplest that ties with it."}, "in_the_perfect_crystal": [{"form": "in place of Rh", "r²SCAN": {"site_without_the_guest": {"neighbours": "8 Al at a mean 2.58 Å and 6 Rh at a mean 2.98 Å", "Voronoi_volume_A3": 13.2}, "guest_to_neighbours_A": {"Al": [2.73, 2.73, 2.73, 2.73, 2.73, 2.73, 2.73, 2.73], "Rh": [2.95, 2.95, 2.96, 2.96, 2.97, 2.97]}, "guest_Voronoi_volume_A3": 14.9, "largest_move_of_the_host_A": 0.15, "guest_Bader_charge_e": 1.09}}], "at_the_boundary": [{"form": "in place of Rh, on the plane (the roomiest site)", "such_places_per_nm2": 6.51, "r²SCAN": {"site_without_the_guest": {"neighbours": "8 Al at a mean 2.72 Å and 6 Rh at a mean 3.11 Å", "Voronoi_volume_A3": 16.2}, "guest_to_neighbours_A": {"Al": [2.83, 2.83, 2.83, 2.83, 2.84, 2.84, 2.87, 2.87], "Rh": [3.1, 3.11, 3.11, 3.11, 3.11, 3.11]}, "guest_Voronoi_volume_A3": 17.7, "largest_move_of_the_host_A": 0.16, "segregation_energy_eV": -2.45}}, {"form": "in place of Rh, 1.1 Å from the plane (the tightest site)", "such_places_per_nm2": 13.02, "r²SCAN": {"site_without_the_guest": {"neighbours": "7 Al at a mean 2.54 Å and 6 Rh at a mean 3.05 Å", "Voronoi_volume_A3": 14.4}, "guest_off_that_site_A": 0.85, "guest_to_neighbours_A": {"Rh": [2.68, 2.68, 2.68, 3.01], "Al": [2.74, 2.74, 2.74, 2.96, 2.96, 2.96, 3.33, 3.33, 3.33, 3.34]}, "guest_Voronoi_volume_A3": 16.5, "largest_move_of_the_host_A": 0.31, "segregation_energy_eV": -2.04}}], "lowest_form": {"segregation_energy_eV": {"r²SCAN": -2.45, "PBEsol": -2.29, "RPBE": -2.14}, "agreement": "The methods agree on the sign. In r²SCAN, PBEsol and RPBE the boundary binds the guest. They span 0.31 eV, or 13% of the largest."}, "cohesion": {"method": "The cell is parted at a weak cut, though not the weakest, by 13 Å of vacuum, with a dipole correction, and relaxed. The change in the work of separation is the guest's energy on the faces less that in its lowest form at the boundary (Rice and Wang's measure), so a positive one strengthens it and a negative one embrittles it. This is ideal brittle parting, with no plasticity, and it matters only as far as the guest gathers there. r²SCAN relaxed 4 of the potential's forms on the faces.", "lab_check": "Too few measurements could be compared to pass or fail our changes to cohesion in conducting compounds. r²SCAN had the right sign for 0 of 2 guests that mechanical tests find to strengthen NiAl's boundaries, or for 2 of 2 with the guest left where the cut finds it. No other compound was checked.", "doubts": ["Some of these results are doubtful; see the notes after them."], "with_the_guest_in_its_lowest_form_on_or_just_under_either_face": {"form": "1.0 Å beyond the outermost plane of a face that ends in Rh, with one Rh site left empty 2.9 Å away", "r²SCAN": {"site_without_the_guest": {"neighbours": "4 Al at a mean 2.48 Å and 3 Rh at a mean 2.91 Å"}, "guest_off_that_site_A": 2.88, "guest_to_neighbours_A": {"Rh": [2.46, 2.47, 2.6], "Al": [2.84, 3.12, 3.12]}, "largest_move_of_the_host_A": 0.14, "guest_Bader_charge_e": 1.27, "change_in_work_function_eV": -1.28, "segregation_energy_eV": -3.88}, "change_in_work_of_separation_eV_per_guest": {"r²SCAN": -1.44, "PBEsol": -1.53, "RPBE": -1.08}, "at_this_coverage": {"r²SCAN": {"J_m2": -0.38, "percent_of_the_clean_work": -11.5}}, "agreement": "The methods agree on the sign. In r²SCAN, PBEsol and RPBE it lowers the work of this parting, which may not be the easiest. They span 0.45 eV, or 29% of the largest."}, "with_the_guest_left_where_that_cut_finds_it": {"form": "in place of Rh, 0.2 Å beyond the outermost plane of a face that ends in Rh", "r²SCAN": {"site_without_the_guest": {"neighbours": "4 Al at a mean 2.48 Å and 3 Rh at a mean 2.91 Å"}, "guest_to_neighbours_A": {"Al": [2.79, 2.81, 2.81, 2.81], "Rh": [2.8, 2.8, 2.8]}, "largest_move_of_the_host_A": 0.24, "guest_Bader_charge_e": 1.32, "change_in_work_function_eV": -0.82, "segregation_energy_eV": -2.98}, "change_in_work_of_separation_eV_per_guest": {"r²SCAN": -0.53, "PBEsol": -0.51, "RPBE": -0.25}, "at_this_coverage": {"r²SCAN": {"J_m2": -0.14, "percent_of_the_clean_work": -4.2}}, "agreement": "The methods agree on the sign. In r²SCAN, PBEsol and RPBE it lowers the work of this parting, which isn't the easiest. They span 0.28 eV, or 53% of the largest."}, "notes_on_the_results": {"doubts": ["So its faces are metastable, and the value of a guest that disturbs them is unsure by up to about 0.3 eV."]}}, "structure": {"about": "The lowest form at the boundary, relaxed in r²SCAN, in Å, from the guest outwards. The boundary is normal to z.", "cell": [[8.425, 0.0, 0.0], [4.212, 7.296, 0.0], [0.0, 0.0, 24.867]], "atoms": "Zr 0.00 0.00 0.00; Al -2.20 1.27 -1.25; Al 2.20 1.27 1.25; Al -2.20 1.27 1.25; Al 2.20 1.27 -1.25; Al 0.00 -2.55 1.25; Al 0.00 -2.55 -1.25; Al 0.00 -0.01 2.87; Al 0.00 -0.01 -2.87; Rh 0.00 2.40 -1.97; Rh 0.00 2.40 1.97; Rh -2.08 -1.21 -1.97; Rh 2.08 -1.21 1.97; Rh -2.08 -1.21 1.97; Rh 2.08 -1.21 -1.97; Rh -2.12 -3.64 0.00; Rh -4.21 -0.02 0.00; Rh -2.11 1.21 -3.72; Rh 2.11 1.21 3.72; Rh -2.11 1.21 3.72; Rh 2.11 1.21 -3.72; Rh 0.00 -2.44 3.72; Rh 0.00 -2.44 -3.72; Al -4.21 -2.44 -1.24; Al -4.21 -2.44 1.24; Al -4.21 -0.04 -2.75; Al -4.21 -0.04 2.75; Al -2.13 -3.64 -2.75; Al -2.13 -3.64 2.75; Al 0.00 2.43 -4.51; Al 0.00 2.43 4.51; Al -2.11 -1.22 -4.51; Al 2.11 -1.22 4.51; Al -2.11 -1.22 4.51; Al 2.11 -1.22 -4.51; Rh 4.21 2.43 2.04; Rh 4.21 2.43 -2.04; Rh 0.00 0.00 -5.41; Rh 0.00 0.00 5.41; Rh -4.21 -2.44 -3.71; Rh -4.21 -2.44 3.71; Al 4.21 2.43 4.54; Al 4.21 2.43 -4.54; Al -2.11 1.21 -6.24; Al -2.11 1.21 6.24; Al 2.11 1.21 -6.24; Al 2.11 1.21 6.24; Al 0.00 -2.44 -6.24; Al 0.00 -2.44 6.24; Rh -2.11 3.64 -5.39; Rh 2.11 3.64 5.39; Rh 2.11 3.64 -5.39; Rh -2.11 3.64 5.39; Rh -4.21 0.00 -5.39; Rh -4.21 0.00 5.39; Rh -6.31 -3.64 0.00; Rh 0.00 2.43 -7.10; Rh 0.00 2.43 7.10; Rh -2.11 -1.22 -7.10; Rh 2.11 -1.22 7.10; Rh -2.11 -1.22 7.10; Rh 2.11 -1.22 -7.10; Al -6.29 -3.64 -2.75; Al -6.29 -3.64 2.75; Al -4.21 -2.44 -6.24; Al -4.21 -2.44 6.24; Al 0.00 0.00 -7.98; Al 0.00 0.00 7.98; Rh 4.21 2.43 7.10; Rh 4.21 2.43 -7.10; Al -2.10 3.65 -7.97; Al 2.11 3.65 -7.97; Al -2.10 3.65 7.97; Al -4.21 0.00 -7.97; Al 2.11 3.65 7.97; Al -4.21 0.00 7.97; Rh -2.11 1.21 -8.77; Rh -2.11 1.22 8.77; Rh 2.11 1.22 -8.77; Rh 2.11 1.21 8.77; Rh 0.00 -2.43 -8.77; Rh 0.00 -2.43 8.77; Rh -4.21 -2.43 -8.77; Rh -4.21 -2.43 8.77; Al 0.00 2.43 -9.73; Al -2.11 -1.22 -9.73; Al -2.11 -1.22 9.73; Al 0.00 2.43 9.73; Al 2.11 -1.22 -9.73; Al 2.11 -1.22 9.73; Rh 0.00 0.00 -10.50; Rh 0.00 0.00 10.50; Al 4.21 2.43 -9.74; Al 4.21 2.43 9.74; Rh -4.21 0.00 -10.50; Rh -2.11 3.65 -10.50; Rh -4.21 0.00 10.50; Rh -2.11 3.65 10.50; Rh 2.11 3.65 -10.50; Rh 2.11 3.65 10.50; Al -2.11 1.22 -11.21; Al 2.11 1.22 -11.21; Al 0.00 -2.43 -11.21; Al -2.11 1.22 11.21; Al 2.11 1.22 11.21; Al 0.00 -2.43 11.21; Al -4.21 -2.43 -11.21; Al -4.21 -2.43 11.21; Rh -2.11 -1.22 -12.43; Rh 0.00 2.43 -12.43; Rh 2.11 -1.22 -12.43; Rh 4.21 2.43 -12.43"}, "run_times": ["relaxations with the learned potential PET-MAD, which propose the guest's sites, 3 runs (112 to 128 atoms): 63 to 125 s each on 16 vCPUs (AMD EPYC, Intel Xeon).", "r²SCAN relaxation, 11 runs (112 to 128 atoms): 104 to 714 s each on 8 vCPUs (AMD EPYC, AMD EPYC 9755, Intel Xeon).", "r²SCAN single point, with a search for lower electronic states, in the DFT code, 3 runs (112 to 128 atoms): 32 to 39 s each on one H100.", "r²SCAN single point, with a search for lower electronic states, in the DFT code (128 atoms): 1,025 s on 16 vCPUs (Intel Xeon).", "PBEsol stresses of the perfect crystal, for its lattice, in the DFT code (2 atoms): 10 s on 16 vCPUs (AMD EPYC).", "PBEsol single point, with a search for lower electronic states, in the DFT code (128 atoms): 280 s on 16 vCPUs (Intel Xeon).", "PBEsol single point, with a search for lower electronic states, in the DFT code, 2 runs (112 to 128 atoms): 20 to 21 s each on one H100.", "RPBE stresses of the perfect crystal, for its lattice, in the DFT code (2 atoms): 8 s on 16 vCPUs (AMD EPYC).", "RPBE single point, with a search for lower electronic states, in the DFT code (128 atoms): 195 s on 16 vCPUs (Intel Xeon).", "RPBE single point, with a search for lower electronic states, in the DFT code (128 atoms): 17 s on one H200.", "r²SCAN single point, with a search for lower electronic states, in the DFT code, 3 runs (112 atoms): 580 to 775 s each on 8 vCPUs (AMD EPYC, Intel Xeon).", "PBEsol single point, with a search for lower electronic states, in the DFT code, 4 runs (112 atoms): 224 to 1,514 s each on 8 vCPUs (AMD EPYC, Intel Xeon).", "RPBE single point, with a search for lower electronic states, in the DFT code, 4 runs (112 atoms): 365 to 572 s each on 8 vCPUs (AMD EPYC, Intel Xeon).", "r²SCAN single point, with a search for lower electronic states, in the DFT code (112 atoms): 47 s on one H200.", "r²SCAN relaxation, 2 runs (112 atoms): 11 to 12 s each on one H100.", "RPBE single point, with a search for lower electronic states, in the DFT code (112 atoms): 22 s on one H100."]}